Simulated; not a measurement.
{"formula": "Sr2Sc2O5", "space_group": "P4/mmm", "property": "band gap under pressure", "method": {"name": "r²SCAN, from cells of slightly less and more volume with the shape and atoms relaxed, at 0 K", "program": "dft", "known_error": "In our tests of r²SCAN on nine mostly stiff crystals without moments, the gap's dE/d ln V was on average 1.0 eV from the measured one and its dE/dP 7 meV per GPa, though a soft crystal's error per GPa can be many times that."}, "notes": ["The remaining notes are on the crystal's structure and ground state.", "The gap in r²SCAN is typically 20 to 30% too narrow, by our tests."], "structure": {"cell": {"a": 4.071, "c": 7.832}, "sites": [["Sr", "1a", 0, 0, 0], ["Sr", "1b", 0, 0, 0.5], ["Sc", "2h", 0.5, 0.5, 0.2496], ["O", "1c", 0.5, 0.5, 0], ["O", "4i", 0, 0.5, 0.2913]], "relaxed_in": "r²SCAN", "starting_structure": "a calculated one from the Alexandria database"}, "values": {"gap_slope_with_pressure_meV_per_GPa": 9.3, "gap_slope_with_log_volume_eV": -1.11, "least_direct_gap_slope_with_log_volume_eV": -1.11, "hydrostatic_bulk_modulus_GPa": 119}, "ground_state": {"method": "r²SCAN", "program": "dft", "energy_above_hull_meV_per_atom": 89, "band_gap_eV": 2.48, "magnetic_order": "none"}, "notes_on_the_results": {"notes": ["With 2% less and more volume (steps of 0.02 in ln V), and the shape and atoms relaxed, the pressure changes by +2.48 and −2.29 GPa, which is a bulk modulus of 119 GPa. Each 1% of volume changes a by 0.24% and c by 0.52%.", "The r²SCAN gap changes by +22 meV when squeezed and by −22 meV when stretched, so dE/d ln V is −1.11 eV and dE/dP is 9.3 meV per GPa.", "The gap stays direct, so the least direct gap has nearly the same slope."]}, "run_times": {"this_property": ["r²SCAN relaxation in a fixed cell, 5 runs (9 atoms, 294 k-points): from 10 s (1 step) to 21 s (4 steps) on 4 vCPUs (AMD EPYC), summing to 73 s.", "r²SCAN single point with band energies, 3 runs (9 atoms, 64 k-points): from 7 s (bands at 25 k-points) to 10 s (bands at 44 k-points) on 4 vCPUs (AMD EPYC), summing to 26 s.", "Together these used 6.6 vCPU-minutes."]}}